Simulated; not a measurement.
{"material": "amorphous SiO₂/largely crystalline HfO₂ with an oxide layer of 75% Ca and 25% Ti", "family": "dipole layers between amorphous silica and largely crystalline hafnia", "design": {"dopant": "Ti", "codopant": "Ca", "share": 75}, "added_cations_1e14_per_cm2": {"Ca": 5.44, "Ti": 1.81}, "method": "Learned potentials made this structure. NEP89 quenched the two films, and PET-MAD relaxed them, and then, with every mass set to 25 u, melted the middle of the stack at 5000 K, held it at 3200 K for 4.5 ps, cooled it to 1400 K in 9 ps and then to 100 K, and relaxed it. r²SCAN at 500 eV (PAW, Γ point, dipole correction) then relaxed it for up to 12 steps, towards 0.12 eV/Å. Atoms tagged 0 stayed where the potentials put them, and those tagged 2 moved as one body. The undoped stacks' and crystalline oxides' values were calculated beforehand in the DFT code, with the same PAW files. A threshold shift is the vacuum step of a blank, which is the same stack with a layer of HfO₂, less this stack's.", "check_against_measurements": "This method missed its check: for six elements, differences between mean shifts were 0.32 V off, where 0.25 was allowed and predicting no change gives 0.44. That supports a large change's direction, and not its size. The other quantities are unchecked. No measured shift was compared for Ca. Measured with Ti alone, in other stacks: about +0.25 V for 1 nm of its oxide (Maeng et al., Applied Physics Letters 96, 082905, 2010).", "limits": "There is no silicon channel, gate metal or fixed charge, and the layer was put at the interface by hand. The potentials have no explicit long-range electrostatics. PET-MAD's energies favour large dipoles more than r²SCAN's do, so it probably exaggerates differences between layers. The slab's free faces can set its gap. The melt's height is fixed by an assumed volume for each oxide, which the added thickness mostly repeats.", "note": "This is one small glass. Its step scatters from glass to glass by 0.6 to 1.2 V, depending on the layer, so only the mean of many is a prediction. A state's shares are as the DFT code divides it among the atoms, and another division would give other shares.", "zero_of_the_shifts": "The blank only adds HfO₂ to HfO₂, which should shift nothing, yet its vacuum step lies 0.26 ± 0.05 V from that of the stack with no layer, for an unknown cause. So the zero of these shifts is unsure by about that much, and those from the blank were mostly more negative than the measured ones.", "threshold_shift_of_all_cells_V": {"mean": -0.563, "standard_error": 0.072, "cells": 128, "mean_from_the_stack_with_no_layer": -0.298}, "r2SCAN": {"vacuum_step_hafnia_less_silica_eV": -1.8, "slab_gap_eV": 1.721, "highest_filled_state_shares": {"O": 0.95, "Si": 0.03, "Hf": 0.0, "Ca": 0.02, "Ti": 0.0}, "lowest_empty_state_shares": {"O": 0.21, "Si": 0.01, "Hf": 0.01, "Ca": 0.01, "Ti": 0.77}, "threshold_shift_V": 0.802, "largest_force_left_eV_per_angstrom": 0.108, "dopants": {"Ca": {"effective_coordination_number": 4.81, "oxygen_bond_angstrom": 2.343, "share_of_its_oxygens_on_Si": 0.52, "share_of_its_oxygens_on_Hf": 0.62}, "Ti": {"effective_coordination_number": 3.88, "oxygen_bond_angstrom": 1.849, "share_of_its_oxygens_on_Si": 0.44, "share_of_its_oxygens_on_Hf": 0.56}}, "Si_O_Si_bridges": 41, "oxygens_on_one_Si": 15, "O_O_bonds": 0}, "structure_from_the_learned_potentials": {"cell_angstrom": [10.5, 10.5, 29.0], "elements": "O O Si Si Si Si O Si O O O Si O O O O O O O O Si Si Si Si O O O O O O O Si O O O O O O Si O Si O O O Si Si Si Si O O Si Si Si O O O Si O O O O O O Si Si Si O O O O O O Hf O O O Hf O Hf O O Hf Hf O Hf O O O O Hf O Hf Hf O O O O O O O O O O O O O O O O Hf O O Hf Hf O Hf O O O O Hf Hf Hf O Hf Hf Hf Hf O O O O O O Hf O O O O Hf Hf O O Hf O O Ca O Ca O O O O Ca O O Ti Ca O Ca Ca Ti", "tags": "010000111110011101010010010000100010011011011011111011111011000100110000112111222221222122211122112221212111111212222112121212211211222112112121111111111111111111", "positions_angstrom": [[1.488, 1.186, 7.122], [6.422, 1.931, 12.05], [5.208, 3.607, 6.466], [2.001, 6.512, 8.687], [0.108, 1.765, 7.817], [2.524, 10.424, 6.896], [9.143, 3.217, 11.414], [6.1, 2.94, 13.306], [2.923, 3.608, 11.067], [3.43, 1.224, 10.313], [4.199, 10.418, 12.649], [10.142, 4.735, 8.117], [2.964, 9.984, 8.415], [9.382, 8.127, 12.748], [4.771, 9.458, 10.286], [5.05, 4.136, 12.752], [0.076, 7.246, 5.323], [6.797, 9.854, 11.858], [6.92, 10.474, 6.335], [3.01, 2.036, 13.044], [5.449, 0.636, 6.669], [6.545, 5.991, 6.608], [4.014, 4.662, 11.588], [3.738, 6.014, 6.331], [5.057, 3.62, 8.083], [6.774, 3.883, 10.05], [7.717, 6.801, 5.852], [5.443, 2.107, 5.99], [2.614, 6.814, 5.499], [1.752, 9.341, 5.965], [2.229, 7.031, 10.193], [5.653, 4.68, 9.146], [9.348, 0.839, 7.308], [1.266, 7.563, 7.691], [8.026, 0.95, 13.744], [9.539, 5.99, 7.296], [3.376, 6.123, 7.916], [6.017, 7.062, 14.888], [8.234, 4.399, 10.596], [9.103, 8.836, 6.438], [5.169, 9.464, 11.854], [9.169, 1.841, 16.119], [10.342, 3.314, 7.336], [0.992, 1.78, 11.556], [4.944, 8.182, 14.389], [9.23, 7.217, 6.252], [2.595, 2.056, 11.488], [7.574, 0.769, 12.227], [4.672, 5.301, 10.265], [9.104, 4.508, 9.269], [10.013, 1.9, 10.926], [4.172, 0.146, 9.294], [0.298, 7.589, 13.136], [3.476, 7.537, 14.861], [8.098, 5.766, 11.387], [1.743, 8.207, 12.566], [2.031, 6.786, 11.77], [7.96, 9.428, 8.532], [10.45, 1.792, 9.394], [8.91, 0.705, 11.259], [6.523, 4.466, 6.04], [3.907, 4.44, 5.903], [3.986, 0.092, 6.149], [6.815, 6.714, 16.418], [1.427, 7.761, 6.074], [8.323, 10.082, 7.106], [5.097, 8.086, 12.74], [3.251, 5.882, 12.371], [5.176, 6.732, 6.141], [1.083, 5.178, 8.727], [6.45, 5.825, 8.259], [5.37, 0.556, 8.288], [6.067, 4.381, 18.432], [0.483, 3.345, 18.178], [7.536, 4.336, 21.855], [9.291, 5.848, 20.082], [3.844, 0.816, 14.358], [9.301, 0.965, 19.94], [7.537, 8.117, 23.234], [0.542, 6.87, 21.652], [4.037, 4.342, 21.864], [5.787, 5.453, 22.138], [4.035, 8.12, 23.24], [0.801, 0.626, 17.821], [5.787, 0.209, 22.146], [0.537, 4.341, 21.864], [9.286, 1.571, 23.627], [5.734, 0.388, 20.014], [2.286, 1.576, 23.634], [4.036, 2.872, 23.258], [5.787, 1.573, 23.624], [9.625, 7.812, 16.711], [7.624, 7.068, 19.56], [2.284, 0.454, 19.958], [2.287, 9.268, 23.671], [2.287, 4.021, 23.677], [5.186, 9.673, 14.99], [7.703, 3.233, 18.266], [9.283, 4.016, 23.676], [0.54, 9.595, 21.854], [4.029, 1.623, 21.671], [2.334, 2.974, 19.788], [2.285, 6.826, 23.618], [5.298, 2.24, 14.564], [7.535, 1.618, 21.669], [6.889, 8.258, 17.051], [6.051, 8.299, 19.65], [1.263, 8.592, 16.782], [9.487, 9.543, 15.779], [4.063, 1.926, 19.568], [4.072, 0.597, 18.038], [4.025, 6.871, 21.654], [7.423, 1.603, 19.434], [0.539, 8.118, 23.239], [5.789, 9.264, 23.666], [2.287, 0.214, 22.152], [7.537, 9.591, 21.848], [5.675, 5.484, 16.667], [1.864, 8.377, 19.429], [4.035, 9.596, 21.854], [0.32, 0.545, 15.804], [0.536, 2.871, 23.259], [2.177, 4.382, 18.259], [9.288, 6.821, 23.606], [0.654, 1.745, 19.493], [9.287, 5.452, 22.138], [2.286, 5.458, 22.143], [2.409, 9.81, 18.12], [7.583, 5.933, 17.917], [5.79, 4.018, 23.677], [9.784, 4.188, 14.833], [2.626, 5.511, 16.483], [5.785, 6.824, 23.605], [0.538, 1.623, 21.671], [7.537, 2.869, 23.255], [9.297, 8.112, 18.716], [5.903, 5.678, 19.932], [9.285, 9.262, 23.664], [2.12, 5.692, 19.754], [5.642, 9.624, 18.26], [9.288, 0.208, 22.147], [4.095, 3.655, 18.092], [7.535, 6.865, 21.65], [0.444, 6.994, 19.51], [7.081, 0.457, 17.812], [0.351, 6.27, 17.543], [8.286, 8.49, 10.48], [7.419, 3.666, 13.857], [7.429, 0.009, 15.654], [8.348, 6.571, 15.716], [0.605, 6.149, 12.288], [2.366, 0.356, 15.606], [3.973, 8.544, 17.722], [8.586, 5.678, 13.551], [5.8, 2.896, 19.848], [0.186, 1.553, 14.124], [9.206, 2.565, 14.44], [3.984, 7.179, 19.509], [0.492, 7.188, 14.759], [4.351, 5.157, 14.941], [9.306, 4.33, 17.055], [2.003, 7.149, 15.913]]}, "structure_after_r2SCAN": {"cell_angstrom": [10.5, 10.5, 29.0], "elements": "O O Si Si Si Si O Si O O O Si O O O O O O O O Si Si Si Si O O O O O O O Si O O O O O O Si O Si O O O Si Si Si Si O O Si Si Si O O O Si O O O O O O Si Si Si O O O O O O Hf O O O Hf O Hf O O Hf Hf O Hf O O O O Hf O Hf Hf O O O O O O O O O O O O O O O O Hf O O Hf Hf O Hf O O O O Hf Hf Hf O Hf Hf Hf Hf O O O O O O Hf O O O O Hf Hf O O Hf O O Ca O Ca O O O O Ca O O Ti Ca O Ca Ca Ti", "tags": "010000111110011101010010010000100010011011011011111011111011000100110000112111222221222122211122112221212111111212222112121212211211222112112121111111111111111111", "positions_angstrom": [[1.488, 1.186, 7.122], [6.436, 1.994, 11.994], [5.208, 3.607, 6.466], [2.001, 6.512, 8.687], [0.108, 1.765, 7.817], [2.524, 10.424, 6.896], [9.168, 3.279, 11.403], [6.13, 3.019, 13.24], [2.938, 3.646, 11.032], [3.447, 1.24, 10.303], [4.247, 10.46, 12.621], [10.142, 4.735, 8.117], [2.964, 9.984, 8.415], [9.396, 8.18, 12.747], [4.788, 9.465, 10.261], [5.048, 4.189, 12.714], [0.076, 7.246, 5.323], [6.837, 9.93, 11.809], [6.92, 10.474, 6.335], [3.056, 2.073, 13.008], [5.449, 0.636, 6.669], [6.545, 5.991, 6.608], [4.012, 4.71, 11.556], [3.738, 6.014, 6.331], [5.057, 3.62, 8.083], [6.763, 3.912, 10.084], [7.717, 6.801, 5.852], [5.443, 2.107, 5.99], [2.614, 6.814, 5.499], [1.752, 9.341, 5.965], [2.234, 7.066, 10.174], [5.653, 4.68, 9.146], [9.348, 0.839, 7.308], [1.266, 7.563, 7.691], [8.084, 1.075, 13.664], [9.539, 5.99, 7.296], [3.376, 6.123, 7.916], [6.182, 7.216, 14.773], [8.237, 4.441, 10.574], [9.103, 8.836, 6.438], [5.218, 9.525, 11.81], [9.222, 2.042, 16.003], [10.342, 3.314, 7.336], [1.017, 1.835, 11.539], [5.064, 8.3, 14.313], [9.23, 7.217, 6.252], [2.615, 2.096, 11.458], [7.604, 0.848, 12.165], [4.673, 5.349, 10.238], [9.071, 4.479, 9.227], [10.04, 1.958, 10.91], [4.172, 0.146, 9.294], [0.334, 7.673, 13.105], [3.603, 7.66, 14.78], [8.132, 5.854, 11.292], [1.771, 8.287, 12.512], [2.05, 6.845, 11.75], [7.96, 9.428, 8.532], [10.484, 1.812, 9.389], [8.934, 0.771, 11.211], [6.523, 4.466, 6.04], [3.907, 4.44, 5.903], [3.986, 0.092, 6.149], [6.916, 6.89, 16.328], [1.427, 7.761, 6.074], [8.323, 10.082, 7.106], [5.182, 8.142, 12.672], [3.261, 5.931, 12.352], [5.176, 6.732, 6.141], [1.083, 5.178, 8.727], [6.45, 5.825, 8.259], [5.37, 0.556, 8.288], [6.127, 4.607, 18.328], [0.527, 3.575, 18.046], [7.588, 4.634, 21.721], [9.343, 6.122, 19.958], [3.928, 0.9, 14.316], [9.353, 1.205, 19.817], [7.589, 8.415, 23.1], [0.594, 7.168, 21.518], [4.089, 4.64, 21.73], [5.84, 5.751, 22.004], [4.087, 8.418, 23.105], [0.834, 0.852, 17.696], [5.839, 0.507, 22.012], [0.589, 4.639, 21.73], [9.339, 1.869, 23.492], [5.774, 0.649, 19.873], [2.338, 1.874, 23.5], [4.089, 3.17, 23.124], [5.839, 1.871, 23.49], [9.745, 8.004, 16.588], [7.676, 7.327, 19.425], [2.347, 0.726, 19.81], [2.339, 9.566, 23.536], [2.339, 4.319, 23.543], [5.292, 9.789, 14.921], [7.764, 3.456, 18.135], [9.335, 4.314, 23.542], [0.592, 9.893, 21.72], [4.081, 1.921, 21.537], [2.369, 3.232, 19.676], [2.337, 7.124, 23.483], [5.371, 2.313, 14.515], [7.587, 1.916, 21.535], [6.959, 8.442, 16.955], [6.106, 8.562, 19.532], [1.326, 8.792, 16.68], [9.572, 9.723, 15.639], [4.11, 2.188, 19.426], [4.135, 0.853, 17.888], [4.077, 7.169, 21.519], [7.48, 1.84, 19.295], [0.591, 8.416, 23.104], [5.841, 9.562, 23.532], [2.339, 0.512, 22.017], [7.589, 9.889, 21.713], [5.757, 5.673, 16.54], [1.934, 8.643, 19.3], [4.087, 9.893, 21.72], [0.365, 0.747, 15.685], [0.589, 3.169, 23.124], [2.204, 4.631, 18.178], [9.34, 7.119, 23.472], [0.7, 1.99, 19.356], [9.339, 5.75, 22.004], [2.338, 5.756, 22.008], [2.468, 10.067, 17.967], [7.642, 6.133, 17.822], [5.842, 4.316, 23.542], [9.796, 4.392, 14.689], [2.719, 5.699, 16.389], [5.837, 7.122, 23.47], [0.591, 1.921, 21.537], [7.589, 3.167, 23.12], [9.376, 8.346, 18.572], [5.967, 5.94, 19.806], [9.338, 9.56, 23.53], [2.176, 5.953, 19.664], [5.693, 9.87, 18.136], [9.34, 0.506, 22.013], [4.139, 3.902, 18.0], [7.587, 7.163, 21.516], [0.513, 7.269, 19.405], [7.151, 0.67, 17.687], [0.465, 6.472, 17.466], [8.28, 8.481, 10.444], [7.434, 3.794, 13.75], [7.511, 0.151, 15.559], [8.458, 6.73, 15.651], [0.623, 6.225, 12.276], [2.425, 0.499, 15.563], [4.029, 8.78, 17.588], [8.524, 5.866, 13.47], [5.863, 3.138, 19.726], [0.245, 1.773, 14.024], [9.245, 2.758, 14.323], [4.044, 7.425, 19.377], [0.588, 7.34, 14.724], [4.408, 5.317, 14.843], [9.355, 4.554, 16.922], [2.117, 7.344, 15.854]]}, "run_times": ["melt and quench of 2 cells with the learned potential PET-MAD, 64 runs (162 atoms): 3,599 to 6,695 s each on 4 vCPUs (AMD EPYC, Intel Xeon).", "r²SCAN relaxation, 128 runs (162 atoms): 122 to 796 s each on 16 vCPUs (AMD EPYC, Intel Xeon).", "HSE06 single point, 4 runs (162 atoms): 448 to 781 s each on 16 vCPUs (AMD EPYC, Intel Xeon)."]}